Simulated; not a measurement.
{"formula": "InGaS3", "space_group": "P1", "property": "band gap", "method": {"name": "HSE06, without phonons or spin–orbit coupling, but for the values that name the coupling", "program": "dft", "known_error": "In our tests on 150 semiconductors to which it gave 1 to 4 eV, HSE06 missed the measured gap by 0.3 eV on average, and was up to about 1 eV too narrow in ionic ones."}, "notes": ["Coordinates of k are in the reciprocal axes of the conventional cell."], "caution": "The crystal's structure or ground state is in some doubt; see the notes after the results.", "structure": {"cell": {"a": 6.621, "b": 6.616, "c": 15.142, "alpha": 82.13, "beta": 86.29, "gamma": 60.07}, "sites": [["In", "1a", 0, 0, 0], ["In", "1a", 0.0091, 0.5906, 0.264], ["In", "1a", 0.3469, 0.3472, 0.9921], ["In", "1a", 0.6628, 0.6847, 0.0001], ["In", "1a", 0.6723, 0.2617, 0.2645], ["Ga", "1a", 0.0199, 0.4212, 0.7505], ["Ga", "1a", 0.3372, 0.9304, 0.249], ["Ga", "1a", 0.3379, 0.7536, 0.6862], ["Ga", "1a", 0.6941, 0.8367, 0.556], ["Ga", "1a", 0.9822, 0.1927, 0.5559], ["S", "1a", -0.0007, 0.1048, 0.7134], ["S", "1a", 0.0096, 0.6334, 0.1009], ["S", "1a", 0.0376, 0.2099, 0.3242], ["S", "1a", 0.3306, 0.9848, 0.1016], ["S", "1a", 0.3356, 0.7121, 0.9119], ["S", "1a", 0.3377, 0.8529, 0.532], ["S", "1a", 0.3399, 0.6034, 0.3256], ["S", "1a", 0.3582, 0.4082, 0.7246], ["S", "1a", 0.6438, 0.9073, 0.3214], ["S", "1a", 0.6721, 0.0328, 0.9122], ["S", "1a", 0.6741, 0.3121, 0.101], ["S", "1a", 0.6777, 0.7643, 0.7134], ["S", "1a", 0.6825, 0.1749, 0.5033], ["S", "1a", 0.9959, 0.5193, 0.5048], ["S", "1a", 0.9999, 0.3695, 0.9123]], "relaxed_in": "r²SCAN+rVV10", "starting_structure": "a calculated one from the Alexandria database"}, "values": {"band_gap_eV": 1.63, "gap_type": "direct", "valence_top_at": "Γ", "conduction_bottom_at": "Γ", "least_direct_gap_eV": 1.63, "band_gap_with_spin_orbit_eV": 1.63}, "measured": ["Measured on InGaS3 (P61): band gap 2.73 eV (imaging spectroscopic ellipsometry)."], "ground_state": {"method": "r²SCAN+rVV10", "program": "dft", "energy_above_hull_meV_per_atom": 51, "band_gap_eV": 1.1, "magnetic_order": "none"}, "notes_on_the_results": {"notes": ["The valence bands are as high at the zone-boundary point k = (0, 0, 0.5), to within 0.01 eV.", "Spin–orbit coupling doesn't change the gap in r²SCAN on this structure, and so is taken not to change HSE06's.", "The remaining notes are on the crystal's structure and ground state.", "The crystal lies 51 meV per atom above another structure of this formula, one from the Materials Project in space group Cmc2_1."]}, "run_times": {"this_property": ["HSE06 single point with band energies (25 atoms, 24 k-points, bands at 4 k-points): 96 s on 32 vCPUs (Intel Xeon).", "r²SCAN single point, 2 runs (25 atoms): 15 s (24 k-points) and 42 s (72 k-points) on 16 vCPUs (Intel Xeon).", "r²SCAN single point with band energies, 2 runs (25 atoms, 24 k-points): 32 s (bands at 14 k-points) and 56 s (bands at 74 k-points) on 16 vCPUs (Intel Xeon).", "r²SCAN+SOC single point with band energies (25 atoms, 24 k-points, with a search for the band edges over many further k-points): 5.1 min on 16 vCPUs (Intel Xeon).", "Together these used 2.8 vCPU-hours.", "Of these, the runs added for a study of the band edges with spin–orbit coupling (methods run: r²SCAN, r²SCAN+SOC) used 2.0 vCPU-hours.", "A calculation may also rest on runs that weren't added for it."]}}